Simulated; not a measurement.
{"formula": "CaBiS2F", "space_group": "P4/nmm", "property": "electronic permittivity and Born charges", "method": {"name": "HSE06 perturbation theory, with the ions held, on the structure from r²SCAN+rVV10", "program": "dft", "known_error": "In our tests of HSE06 on 19 crystals without moments, the electronic permittivity was typically 2% from the measured one, and at worst 35% too low."}, "notes": ["The structure's stability wasn't tested in HSE06.", "The remaining notes are on the crystal's structure and ground state.", "The ground state's two gaps alone don't show whether spin–orbit coupling has inverted the bands.", "Without spin–orbit coupling, the gap in r²SCAN+rVV10 of a compound of Pb, Bi or Po can be far wider than the real one, as it is in PbTe and Bi₂Te₃.", "With spin–orbit coupling a gap in r²SCAN+rVV10 is usually too narrow, unless the bands are inverted, so it needn't be nearer the real one than the gap without."], "caution": "Some of these results are doubtful; see the notes after them.", "values": {"electronic_permittivity": null, "refractive_index": null, "principal_refractive_indices": null, "birefringence": null, "reflectance_below_the_gap": null, "electronic_polarisability_Å3_per_formula_unit": null, "electronic_permittivity_tensor": null, "born_charges_e": null}, "structure": {"origin_choice": 2, "cell": {"a": 3.93, "c": 13.745}, "sites": [["Ca", "2c", 0.25, 0.25, 0.0945], ["Bi", "2c", 0.25, 0.25, 0.6371], ["S", "2c", 0.25, 0.25, 0.3905], ["S", "2c", 0.25, 0.25, 0.8187], ["F", "2a", 0.75, 0.25, 0]], "relaxed_in": "r²SCAN+rVV10", "starting_structure": "a calculated one from the Alexandria database"}, "ground_state": {"method": "r²SCAN+rVV10", "program": "dft", "energy_above_hull_meV_per_atom": 26, "magnetic_order": "none"}, "notes_on_the_results": {"notes": ["Those differ slightly, which adds to the error of any difference between the runs, and can by itself fail a check.", "The numbers that follow are only as calculated, and are too unsure to count as results. The response to a field didn't converge with the k-points of our usual mesh, and no finer one was run.", "Electronic permittivity ε∞, with the ions held: 11.02 in the plane of a and b and 4.93 along c, with a mean of 8.99. Well below the gap and above the vibrations, the mean gives a refractive index of 2.998, and the birefringence is 1.100, with the lower index for a field along c.", "Born charges in e, as means over directions: Ca +2.89 (principal values +2.54, +2.54 and +3.58), Bi +5.50 (principal values +2.63, +6.94 and +6.94), S1 −5.00 (principal values −6.94, −6.94 and −1.11), S2 −1.66 (principal values −2.45, −1.27 and −1.27), F −1.72 (principal values −2.65, −1.26 and −1.26).", "Where the gap without exact exchange is narrow or closed, as it is here, HSE06's electronic permittivity can be far off.", "Spin–orbit coupling more than halves the gap in r²SCAN+rVV10, so these values, which leave it out, may be far off."]}, "run_times": {"this_property": ["HSE06 single point (10 atoms, 36 k-points): 9 s on 16 vCPUs (AMD EPYC).", "HSE06 DFPT permittivity and Born charges with their ground state (10 atoms, 36 k-points): 5.7 min on 16 vCPUs (AMD EPYC).", "r²SCAN DFPT permittivity and Born charges with their ground state (10 atoms, 36 k-points): 89 s on 4 vCPUs (Intel Xeon).", "r²SCAN DFPT permittivity and Born charges with their ground state (10 atoms, 128 k-points, 432-point k-mesh for the density and further k-points of its own for the field's response): 31 s on 16 vCPUs (AMD EPYC).", "Together these used 1.8 vCPU-hours."]}}